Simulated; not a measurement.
{"formula": "BeCdSn2As4", "space_group": "I-42m", "property": "dielectric response", "method": {"name": "r²SCAN perturbation theory for the field, and r²SCAN+rVV10 finite displacements for the vibrations, at 0 K", "program": "dft", "known_error": "In our tests against measurements, in r²SCAN, electronic permittivities of main-group and closed-shell compounds were typically 4% too high (65 crystals), and static ones under 20 were 4% off (85, mostly measured at room temperature)."}, "notes": ["In our tests on crystals that have gaps under 1.5 eV and no Pb or Bi, the electronic permittivity was up to 40% off.", "The indices and the reflectance, at normal incidence, hold well below the gap and above the vibrations, and the polarisability is by Clausius and Mossotti's relation. A single permittivity is a mean over directions, and the single index and the reflectance follow from the mean electronic permittivity. The principal indices are listed lowest first, and the birefringence is their spread.", "Tensors have x along a and y in the plane of a and b, and a Born tensor is that of the atom at its site's listed position, with a row for each direction of the field.", "The listed frequencies are harmonic, at Γ and transverse, with each degenerate set given once. Stability away from Γ wasn't calculated.", "The static permittivity is for a cell that keeps its shape, so it leaves out any part from a piezoelectric strain.", "The remaining notes are on the crystal's structure and ground state.", "The ground state's two gaps alone don't show whether spin–orbit coupling has inverted the bands.", "With spin–orbit coupling a gap in r²SCAN+rVV10 is usually too narrow, unless the bands are inverted, so it needn't be nearer the real one than the gap without."], "caution": "Some of these results are doubtful; see the notes after them.", "values": {"static_permittivity": 15.9, "electronic_permittivity": 13.7, "ionic_permittivity": 2.23, "refractive_index": 3.7, "principal_refractive_indices": [3.683, 3.71, 3.71], "birefringence": 0.027, "reflectance_below_the_gap": 0.33, "electronic_polarisability_Å3_per_formula_unit": 38.2, "static_permittivity_tensor": [[16.0, 0, 0], [0, 16.0, 0], [0, 0, 15.8]], "electronic_permittivity_tensor": [[13.8, 0, 0], [0, 13.8, 0], [0, 0, 13.6]], "born_charges_e": [{"site": "Be", "mean": 1.19, "tensor": [[1.11, 0, 0], [0, 1.11, 0], [0, 0, 1.35]]}, {"site": "Cd", "mean": 1.88, "tensor": [[1.93, 0, 0], [0, 1.93, 0], [0, 0, 1.8]]}, {"site": "Sn", "mean": 2.54, "tensor": [[2.57, -0.41, 0], [0.41, 2.57, 0], [0, 0, 2.49]]}, {"site": "As", "mean": -2.04, "tensor": [[-2.04, 0.15, -0.2], [0.15, -2.04, -0.2], [-0.21, -0.21, -2.03]]}], "infrared_active_frequencies_cm-1": [58, 80, 107, 181, 201, 210, 221, 231, 465, 494], "permittivity_that_each_adds": [0.01, 0.2, 0.24, 0.34, 0.06, 0.1, 0.65, 0.39, 0.1, 0.14], "other_optical_frequencies_cm-1": [78, 184, 188, 204, 234], "highest_polar_longitudinal_frequency_cm-1": 498}, "structure": {"cell": {"a": 5.879, "c": 11.437}, "sites": [["Be", "2a", 0, 0, 0], ["Cd", "2b", 0, 0, 0.5], ["Sn", "4d", 0, 0.5, 0.25], ["As", "8i", 0.2242, 0.2242, 0.1113]], "relaxed_in": "r²SCAN+rVV10", "starting_structure": "a calculated one from the Alexandria database"}, "ground_state": {"method": "r²SCAN+rVV10", "program": "dft", "energy_above_hull_meV_per_atom": 10, "magnetic_order": "none"}, "notes_on_the_results": {"notes": ["The least direct gap is only 0.33 eV in r²SCAN, whose gaps are usually too narrow, so the electronic permittivity and the figures that follow from it may be too large. In our tests r²SCAN's ε∞ was 7% above measurement in GaAs, but 29% in Cu₂O, whose band edge has d states.", "Of the 2.23 that the ions add to the mean permittivity, 0.65 comes from the vibration at 221 cm⁻¹ (kinetic energy 65% As and 35% Sn), 0.39 from that at 231 cm⁻¹ (57% Sn and 42% As) and 0.34 from that at 181 cm⁻¹ (39% As, 31% Cd and 26% Sn). The lowest vibration that adds 0.1 or more is at 80 cm⁻¹ (66% Cd and 25% As), and adds 0.20. The polar vibrations' mean frequency, weighted by what each adds and taken over inverse squares, is 159 cm⁻¹.", "The lowest optical vibration's kinetic energy is 39% Cd, 35% As and 26% Sn, and the highest one's 93% Be.", "Spin–orbit coupling may invert the bands, and these values, which leave it out, could then be far off.", "The remaining notes are on the crystal's structure and ground state.", "In r²SCAN+rVV10, a gap as narrow as this crystal's is often half the real one, or less."]}, "run_times": {"this_property": ["r²SCAN+rVV10 finite-difference Γ-point phonons with their ground state (8 atoms, 200 k-points): 65 s on 16 vCPUs (AMD EPYC).", "r²SCAN DFPT permittivity and Born charges with their ground state (8 atoms, 200 k-points, further k-points of its own for the field's response): 82 s on 16 vCPUs (AMD EPYC).", "Together these used 39 vCPU-minutes."]}}